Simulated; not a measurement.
{"formula": "ZrSi2O6", "space_group": "C2/c", "property": "point defect", "of": {"defect": "Si vacancy"}, "method": {"name": "r²SCAN supercell at one k-point, searched from several starting structures in PBEsol, corrected for its size, and set against HSE06's band edges", "program": "VASP 6.6.1, with our DFT code for the band edges and the permittivity, and pydefect 0.10.1 for the correction"}, "notes": ["Charges from +4 to −4 were calculated, in a supercell of 72 atoms whose images lie 9.9 Å apart. There, at one mean-value k-point, away from Γ, VASP relaxed 77 defect structures with PBEsol, and then, with r²SCAN, the best at each charge that the defect held. A relaxation stops, often at its first step in the second functional, once it is predicted to gain under 4 meV more in the first or 8 meV in the second, and that gain is counted. One that runs out of steps may have up to 50 meV left. The size correction (after Kumagai and Oba) uses a static permittivity of 6.6 to 8.1 by axis.", "The remaining notes are on the crystal's structure and ground state.", "The gap in r²SCAN is typically 20 to 30% too narrow, by our tests."], "caution": "Some of these results are doubtful; see the notes after them.", "values": {"host_band_gap_eV": 6.79, "stable_charges": [3, 2, 1, 0, -2, -4], "further_charges_may_be_stable": true, "transition_levels": [{"charges": "+3/+2", "above_valence_band_eV": 0.65, "below_conduction_band_eV": 6.13}, {"charges": "+2/+1", "above_valence_band_eV": 1.51, "below_conduction_band_eV": 5.27}, {"charges": "+1/0", "above_valence_band_eV": 2.5, "below_conduction_band_eV": 4.28}, {"charges": "0/-2", "above_valence_band_eV": 2.69, "below_conduction_band_eV": 4.09}, {"charges": "-2/-4", "above_valence_band_eV": 4.54, "below_conduction_band_eV": 2.24}], "formation_energy_with_fermi_level_at_valence_band_top_eV": {"+4": 2.97, "+3": 2.36, "+2": 3.01, "+1": 4.53, "0": 7.03, "-1": 9.85, "-2": 12.41, "-3": 17.03, "-4": 21.5}, "formation_energy_with_fermi_level_in_mid_gap_eV": 5.63, "growth_for_these_energies": {"favours_the_defect": "most", "chemical_potentials_from_elements_at_0_K_eV": {"Si": -6.86}, "in_equilibrium_with": ["the phases into which the crystal would decompose, in its place", "O₂ gas at 1000 K and 1 bar", "solid SiO₂ from the Materials Project"]}, "opposite_growth": {"chemical_potentials_from_elements_at_0_K_eV": {"Si": 0.0}, "in_equilibrium_with": ["the phases into which the crystal would decompose, in its place", "elemental Si"], "adds_to_formation_energy_eV": 6.86}, "unpaired_electrons": {"+3": 1, "+2": 0, "+1": 1, "0": 0, "-2": 0, "-4": 0}}, "structure": {"cell": {"a": 9.901, "b": 9.202, "c": 5.373, "beta": 109.2}, "sites": [["Zr", "4e", 0, 0.1175, 0.25], ["Si", "8f", 0.2011, 0.4208, 0.2432], ["O", "8f", 0.1228, 0.0643, 0.6418], ["O", "8f", 0.1447, 0.2553, 0.2124], ["O", "8f", 0.1442, 0.4998, 0.9595]], "relaxed_in": "r²SCAN", "starting_structure": "a calculated one from the Alexandria database"}, "ground_state": {"method": "r²SCAN", "program": "our DFT code", "energy_above_hull_meV_per_atom": 58, "magnetic_order": "none"}, "notes_on_the_results": {"notes": ["Aligned by the mean electrostatic potential, HSE06's valence-band top lies 0.82 eV below r²SCAN's, and its conduction-band bottom 0.38 eV above r²SCAN's, whose gap is 5.58 eV with the supercell's settings. Unless it is said below, a deep level stays put while those edges move, so its depth changes by that edge's shift.", "The level (0/−2) takes more than one electron at once (negative U), and there the charge −1 lies 0.13 eV higher. The level (−2/−4) takes more than one electron at once, but there the charge −3 lies 0.07 eV higher, so near that a negative U isn't shown.", "At a charge of −4, one O atom nearby moves 1.4 Å away from the site, and then has 1 Si at 1.61 Å and 1 Zr at 2.12 Å, while one other O atom moves 0.9 Å away from the site. At a charge of −2, one Zr atom nearby moves 2.4 Å towards the site, and then has 4 O at 1.91 to 2.16 Å, and two O have formed a bond of 1.45 Å. At a charge of 0, one O atom nearby moves 2.0 Å, into the empty site, and then has 2 O at 1.41 to 1.48 Å. At a charge of +1, with one unpaired electron and 80% of the atoms' spin on two O, one O atom nearby moves 1.7 Å, into the empty site, and then has 2 O at 1.30 to 1.44 Å. At a charge of +2, one O atom nearby moves 1.8 Å, into the empty site, and then has 2 O at 1.37 to 1.47 Å, while one other O atom moves 1.5 Å, and 4 atoms have between them formed 3 O–O bonds of 1.37 to 1.47 Å.", "At a charge of +4 it or the atoms near it can rearrange, but the best such structure that was found misses being stable by 0.61 eV where it comes nearest: one O atom nearby moves 1.8 Å, into the empty site, and then has 1 O at 1.27 Å, while one other O atom moves 1.5 Å, and 4 atoms have between them formed 2 O–O bonds of 1.27 to 1.29 Å.", "These energies put the crystal 58 meV per atom above its competing phases of other formulas, so it is taken as level with them, which narrows the chemical potentials' range or fixes them.", "At a charge of 0 the defect can capture an electron from the conduction-band bottom, which frees 3.96 eV. Its luminescence isn't settled, since with the atoms held the charge of −1 didn't stay on the defect, so these numbers are only for information. The atoms then rearrange, by 19.4 amu^½ Å in mass-weighted distance, and give 3.65 eV to phonons, so the emission peaks at 0.31 eV. Of that relaxation, 0.44 eV is the correction for the cell's size, mostly for the ions' polarisation beyond it. The motion and its forces are only those within the cell. An atom moves by 1.5 Å or more, so that distance is too long if a like site lies nearer. By the forces that set off that motion, the phonons' mean energy is 29 meV, and so the Huang–Rhys factor is 127. That makes the band 0.76 eV wide at half its height in the cold, and 1.07 eV at 300 K. The two states' parabolas cross 0.01 eV up, which is the classical barrier to capture without light. Any error in HSE06's gap passes into these energies. This capture is at the level (0/−1), 2.83 eV above the valence-band top and 3.96 eV below the conduction-band bottom. That isn't among the levels above, since the state at a charge of −1 misses being stable by 0.13 eV where it comes nearest. In that state, with one unpaired electron and 93% of the atoms' spin on two O, one O atom nearby moves 1.5 Å, and then has 1 O at 1.35 Å, while one other O atom moves 0.9 Å.", "At a charge of 0 and −1 at least one starting structure didn't settle, or rearranged the whole cell, and is left out. At a charge of −2 or above, the vacancy's holes can bond the anions around it in many ways. So further starting structures brought those anions together, or moved one towards the empty site. The most promising new structures, if any, were also relaxed in r²SCAN, and count where it finds them clearly lower. A still lower one isn't ruled out.", "O₂ is taken as no richer than at 1000 K and 1 bar, and all else is at 0 K. With the Fermi level less than 1.41 eV below the conduction-band bottom its energy is below zero, so it would form until it had pushed the Fermi level back. No growth is in equilibrium with so unstable a crystal. Its own atoms' chemical potentials are on average 0.06 eV higher than those that are used, and one element's may be many times that, which would shift the formation energies, but not the levels.", "The size correction reaches 4.5 eV, so the energy at a charge of +4, −3 and −4 is less sure. The level (+3/+2) lies inside r²SCAN's own valence band, and would leave the gap if it moved with that edge to HSE06's. By this method, the last hole at a charge of +3 is bound hardly more deeply, if at all, than one that traps itself in the perfect crystal, which gains 0.84 eV with its self-interaction avoided. So it may belong or pass to the host, and that charge may not be stable. Its structure at a charge of +3 isn't described here, and may differ by bonds that are broken or made. Only the nearest neighbours are listed, so longer bonds may be left out. HSE06 often makes so wide a gap too narrow, by a few tenths of an eV or, in the widest, by over 2 eV, so levels may lie further from one edge or both than is given, and one just inside the true gap may be missed. The edges' error also passes into the formation energies of charged states, and of those with a shallow or localised carrier."], "on_the_method": {"known_error": "This sort of defect wasn't checked systematically, but donors' levels deeper than 0.1 eV were 0.4 eV from measured ones on average, and anion vacancies' 0.6 eV; formation energies were 0.5 eV off for Schottky and Frenkel pairs, nearly all in halides, and a like calculation of neutral oxygen vacancies was 0.8 eV off."}}, "run_times": {"this_property": ["Our DFT code, r²SCAN single point (18 atoms, 45 k-points): 8 s on 4 vCPUs (Intel Xeon 6975P-C).", "Our DFT code, HSE06 single point with band energies (18 atoms, 24 k-points, bands at 3 k-points): 52 s on 16 vCPUs (Intel Xeon).", "Our DFT code, r²SCAN single point with band energies (18 atoms, 90 k-points, bands at 4 k-points): 53 s on 4 vCPUs (AMD EPYC 7R43).", "Our DFT code, r²SCAN DFPT Γ-point phonons, permittivity and Born charges with their ground state (18 atoms, 45 k-points, further k-points of its own for the field's response): 26 s on 16 vCPUs (AMD EPYC).", "pydefect, finite-size charge corrections, 75 runs: 1 to 4 s each on 4 vCPUs, summing to 2.6 min.", "Its runs, timed or not, include those on the perfect crystal, and any on an element, but not those behind its hull of competing phases."]}}